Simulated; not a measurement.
{"formula": "CaSiAs2", "space_group": "I-42d", "property": "large polarons", "method": {"name": "r²SCAN, by Fröhlich's model and Feynman's solution of it, from the band masses, the Born charges and the vibrations at Γ", "program": "dft", "known_error": "In our tests on six simple semiconductors and halides, the electrons' coupling lay within 20% of the value that follows from measurements in five (listed by Devreese, arXiv:cond-mat/0004497) and was half of it in CuCl (whose measured phonon we took from memory), and holes, edges of d or f bands and compounds of Pb, Bi or Po weren't tested."}, "notes": ["Spin–orbit coupling is left out. Where an edge is made of the levels of As, other than s levels, it can change that carrier's mass severalfold, and the other values change with the mass.", "Masses are in electron masses, at the polar phonons' energy from each band edge, and α is the Fröhlich coupling. The model leaves out short-range forces, which can trap a carrier whatever its α.", "Here k is in the reciprocal vectors of the cell that is given.", "The remaining notes are on the crystal's structure and ground state.", "The gap in r²SCAN is typically 20 to 30% too narrow, by our tests."], "caution": "Some of these results are doubtful; see the notes after them.", "structure": {"cell": {"a": 6.816, "c": 8.319}, "sites": [["Ca", "4a", 0, 0, 0], ["Si", "4b", 0, 0, 0.5], ["As", "8d", 0.322, 0.25, 0.125]], "relaxed_in": "r²SCAN", "starting_structure": "a calculated one from the Alexandria database"}, "values": {"electron_frohlich_coupling": 1.19, "electron_polaron_binding_meV": 22, "electron_polaron_mass_m_e": 0.58, "hole_frohlich_coupling": 0.971, "hole_polaron_binding_meV": 19, "hole_polaron_mass_m_e": 0.41, "mean_longitudinal_polar_phonon_meV": 18}, "ground_state": {"method": "r²SCAN", "program": "dft", "energy_above_hull_meV_per_atom": 73, "magnetic_order": "none"}, "notes_on_the_results": {"notes": ["ε∞ is 9.46 and ε₀ is 24.7, and 1/ε∞ − 1/ε₀, as a mean over directions, is 0.0604. The longitudinal polar modes that screen most lie between 8 and 54 meV. One mean stands for them only roughly.", "Electrons, at a point near k = (0.67, 0, 0): the conductivity mass is 0.47, and α uses ⟨√m⟩² = 0.47. Summed over the polar modes, α is 1.19, and with a mean phonon of 18 meV the length √(ħ/2mω) is 20.9 Å. The polaron is bound by 22.2 meV, and its mass is 0.58.", "Holes, at Γ: the conductivity mass is 0.32, and α uses ⟨√m⟩² = 0.36. Summed over the polar modes, α is 0.97, and with a mean phonon of 19 meV the length √(ħ/2mω) is 23.7 Å. The polaron is bound by 18.6 meV, and its mass is 0.41. With the band's anisotropy, the coupling is taken to add to the polaron's mass as α = 1.25 would in a round band. By direction and band, the masses run from about 0.18 to 0.56 or more, so one mass stands for them only roughly.", "In this method a strain lowers the structure's energy, so it is mechanically unstable, and these values are for it undistorted.", "With so narrow a calculated gap, ε∞ and a light band's mass can be far off, and the polarons' values with them."]}, "run_times": {"this_property": ["r²SCAN DFPT Γ-point phonons, permittivity and Born charges with their ground state (8 atoms, 72 k-points, further k-points of its own for the field's response): 23 s on 16 vCPUs (AMD EPYC).", "r²SCAN DFPT Γ-point phonons with their ground state (8 atoms, 7×7×7 k-mesh): 42 s on 16 vCPUs (Intel Xeon).", "r²SCAN single point with band energies, 3 runs (8 atoms, 75 k-points): from 8 s (bands at 1 k-point) to 43 s (bands at 99 k-points) on 4 vCPUs (Intel Xeon), summing to 80 s.", "Together these used 23 vCPU-minutes."]}}